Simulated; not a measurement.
{"formula": "AmIF", "space_group": "P4/nmm", "property": "band gap", "method": {"name": "HSE06, without phonons or spin–orbit coupling", "program": "our DFT code", "known_error": "We have no test on such magnets, and in our tests on four magnetic dioxides of actinides HSE06 missed the measured gap by 0.3 eV on average."}, "notes": ["Whether the gap is direct is judged in the zone of the magnetic cell, which is twice as large as the crystal's primitive cell and folds its bands.", "With americium this gap may depend on the code: in our one test, of its diiodide, VASP's was 0.4 eV narrower than our DFT code's.", "Spin–orbit coupling, which is left out, splits a partly filled f shell, and may change this gap markedly.", "The remaining notes are on the crystal's structure and ground state.", "Nearly all the compounds of Am from which the hull is built are copies of like elements' compounds, so a missing competing phase is likelier than usual.", "In our tests against measurement, r²SCAN bound trivalent americium too weakly, by about 0.8 eV for each Am atom, and tetravalent by 0.4. So it can make americium divalent where it really isn't.", "r²SCAN puts the filled 5f levels of americium too high and the empty ones too low, so the real gap may be much wider than r²SCAN's, as it was by 1.5 to 2 eV in our tests of three dioxides.", "r²SCAN+rVV10 can choose the wrong magnetic order, or give one to a crystal that really has none."], "structure": {"origin_choice": 2, "cell": {"a": 4.211, "c": 8.593}, "sites": [["Am", "2c", 0.25, 0.25, 0.1639], ["I", "2c", 0.25, 0.25, 0.663], ["F", "2a", 0.75, 0.25, 0]], "relaxed_in": "r²SCAN+rVV10", "starting_structure": "a calculated one, made by putting other elements into a structure from the Materials Project or the Crystallography Open Database, with its cell estimated from like compounds, by learned potentials and a fit to DFT's volumes"}, "values": {"band_gap_eV": 2.69, "gap_type": "indirect", "least_direct_gap_eV": 2.73, "band_gap_with_spin_orbit_eV": null}, "ground_state": {"method": "r²SCAN+rVV10", "program": "our DFT code", "energy_above_hull_meV_per_atom": 0, "band_gap_eV": 1.41, "band_gap_with_spin_orbit_eV": 0.77, "magnetic_order": "antiferromagnetic"}, "notes_on_the_results": {"notes": ["HSE06 with spin–orbit coupling isn't set up here for magnets. The change that the coupling makes in r²SCAN+rVV10 would leave a gap of 2.05 eV, but what it does to this partly filled shell there needn't hold in HSE06."]}, "run_times": {"this_property": ["Our DFT code, HSE06 single point with band energies (12 atoms, 24 k-points, bands at 5 k-points, spin-polarised): 3.4 min on 16 vCPUs (AMD EPYC)."]}}